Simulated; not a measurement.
{"formula": "SrCa8Bi6", "space_group": "R-3", "property": "large polarons", "method": {"name": "r²SCAN+rVV10, by Fröhlich's model and Feynman's solution of it, from the band masses, the Born charges and the vibrations at Γ, with the response to a field in r²SCAN", "program": "dft", "known_error": "In our tests on six simple semiconductors and halides, the electrons' coupling lay within 20% of the value that follows from measurements in five (listed by Devreese, arXiv:cond-mat/0004497) and was half of it in CuCl (whose measured phonon we took from memory), and holes, edges of d or f bands and compounds of Pb, Bi or Po weren't tested."}, "notes": ["Spin–orbit coupling is left out. Where an edge is made of the levels of Bi, other than s levels, it can change that carrier's mass severalfold, and the other values change with the mass.", "Masses are in electron masses, at the polar phonons' energy from each band edge, and α is the Fröhlich coupling. The model leaves out short-range forces, which can trap a carrier whatever its α.", "Here k is in the reciprocal vectors of the cell that is given.", "The remaining notes are on the crystal's structure and ground state.", "Without spin–orbit coupling, the gap in r²SCAN+rVV10 of a compound of Pb, Bi or Po can be far wider than the real one, as it is in PbTe and Bi₂Te₃.", "With spin–orbit coupling a gap in r²SCAN+rVV10 is usually too narrow, so it needn't be nearer the real one than the gap without."], "caution": "Some of these results are doubtful; see the notes after them.", "values": {"electron_frohlich_coupling": null, "electron_polaron_binding_meV": null, "electron_polaron_mass_m_e": null, "hole_frohlich_coupling": 0.888, "hole_polaron_binding_meV": 18, "hole_polaron_mass_m_e": 0.4, "mean_longitudinal_polar_phonon_meV": 20}, "structure": {"cell": {"a": 8.983, "c": 23.158}, "sites": [["Sr", "3a", 0, 0, 0], ["Ca", "6c", 0, 0, 0.3331], ["Ca", "18f", 0.0012, 0.3319, 0.1153], ["Bi", "18f", 0.0009, 0.3382, 0.9248]], "relaxed_in": "r²SCAN+rVV10", "starting_structure": "a calculated one from the Open Quantum Materials Database"}, "ground_state": {"method": "r²SCAN+rVV10", "program": "dft", "energy_above_hull_meV_per_atom": 22, "magnetic_order": "none"}, "notes_on_the_results": {"notes": ["ε∞ is 8.58 and ε₀ is 14.6, and 1/ε∞ − 1/ε₀, as a mean over directions, is 0.0481. The longitudinal polar modes that screen most lie between 16 and 24 meV.", "Electrons, at the zone-boundary point k = (0, 0.5, 1): the conductivity mass is 0.59, and α uses ⟨√m⟩² = 0.62. Summed over the polar modes, α is 1.00, and with a mean phonon of 20 meV the length √(ħ/2mω) is 17.6 Å. The polaron is bound by 20.1 meV, and its mass is 0.71. None of these numbers for the electrons counts as a value, since in r²SCAN+rVV10 another valley at Γ, or a flat stretch of the band, lies within 0.05 eV of their edge, and the model leaves that out.", "Holes, at Γ: the conductivity mass is 0.31, and α uses ⟨√m⟩² = 0.51. Summed over the polar modes, α is 0.89, and with a mean phonon of 20 meV the length √(ħ/2mω) is 19.2 Å. The polaron is bound by 18.2 meV, and its mass is 0.40. With the band's anisotropy, the coupling is taken to add to the polaron's mass as α = 1.51 would in a round band. By direction and band, the masses run from about 0.11 to 1.8 or more, so one mass stands for them only roughly.", "With so narrow a calculated gap, ε∞ and a light band's mass can be far off, and the polarons' values with them."]}, "run_times": {"this_property": ["r²SCAN+rVV10 finite-difference Γ-point phonons with their ground state (15 atoms, 50 k-points): 2.6 min on 16 vCPUs (AMD EPYC).", "r²SCAN DFPT permittivity and Born charges with their ground state (15 atoms, 50 k-points, 6×6×6 k-mesh for the density and further k-points of its own for the field's response): 2.7 min on 16 vCPUs (AMD EPYC).", "r²SCAN+rVV10 single point with band energies, 2 runs (15 atoms, 16 k-points): 18 s (bands at 77 k-points) and 29 s (bands at 189 k-points) on 16 vCPUs (AMD EPYC).", "r²SCAN+rVV10 single point with band energies, 2 runs (15 atoms, 16 k-points, bands at 3 k-points): 10 to 12 s each on 4 vCPUs (AMD EPYC).", "Together these used 99 vCPU-minutes."]}}